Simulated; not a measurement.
{"formula": "ZrO2", "space_group": "P2_1/c", "property": "a dopant's or impurity's charge states, levels and formation energy", "of": {"defect": "Cd on Zr's site"}, "series": ["Guests on Zr's site in ZrO2 (P2_1/c)", "Cd on Zr's site in different crystals"], "results": {"r²SCAN": {"method": {"name": "r²SCAN supercell at one k-point, searched from several starting structures in PBEsol, with more supplied afterwards, corrected for its size, and set against HSE06's band edges, with the energies of the states that are stable or nearly so from a larger supercell of 144 atoms", "program": "VASP 6.6.1 for the supercells and the alignment of the band edges, and our DFT code for the host's permittivities, gap in HSE06 and competing phases, with our own scripts for the search, the relaxations and the size correction", "known_error": "As it's run here, against 16 measured levels of s and p elements on a site (12 in Si or Ge), this method was 0.09 eV off on average, or 7% of the gap (34% at worst), where guessing mid-gap is 31% off. That passed our mark. It gave no value for 2 more. The tests of the method as it's run here weren't blind: the calculation, and our rules for which values count, were refined after results on those cases had been seen, though nothing was fitted to them. Formation energies were checked only for 8 interstitial 3d metals in Si, and were 0.43 eV (16%) from measured ones on average, and mostly too low.", "formation_energies": "They are VASP's, all lowered by 0.13 eV, which is our DFT code's difference from it on single points at a charge of −2, each with its own elements. That is because VASP's PAW files here are lighter."}, "values": {"host_band_gap_in_HSE06_eV": 5.21, "stable_charges": [0, -2], "further_charges_may_be_stable": true, "transition_levels": [{"charges": "0/-2", "above_valence_band_eV": 1.24, "below_conduction_band_eV": 3.96}], "formation_energy_with_fermi_level_at_valence_band_top_eV": {"0": 3.39, "-2": 5.87}, "formation_energy_with_fermi_level_in_mid_gap_eV": 0.66, "growth_for_these_energies": {"favours_the_defect": "most", "chemical_potentials_from_elements_at_0_K_eV": {"Cd": -1.42, "Zr": -9.04}, "in_equilibrium_with": ["O₂ gas at 1000 K and 1 bar", "solid CdO from the Materials Project"]}}, "bader_charges": {"method": "Bader's partition of r²SCAN's density in our DFT code, on VASP's structures and spins, in units of e. They are usually much smaller than formal charges.", "by_the_cell's_charge": {"+1": {"guest": 1.36, "atom_that_it_replaces": 2.69, "nearest_neighbours": [{"element": "O", "count": 7, "mean_charge": -1.08, "in_the_perfect_crystal": -1.35}]}, "0": {"guest": 1.36, "atom_that_it_replaces": 2.69, "nearest_neighbours": [{"element": "O", "count": 6, "mean_charge": -1.32, "in_the_perfect_crystal": -1.35}]}, "−2": {"guest": 1.37, "atom_that_it_replaces": 2.69, "nearest_neighbours": [{"element": "O", "count": 7, "mean_charge": -1.32, "in_the_perfect_crystal": -1.35}]}}}, "second_code": {"method": "Our DFT code repeated the stable states in r²SCAN as single points on VASP's structures and spins, with its own PAW files and its own energies of the elements. It then searched each for a lower electronic state, with the spin free and the atoms held. The structures, the band edges, any change in a larger supercell and any hydrogen-like estimate are taken from the first calculation, so those aren't checked.", "levels_above_valence_band": {"(0/−2)": {"VASP_eV": 1.24, "dft_eV": 1.25, "difference_as_percent_of_the_gap": 0.2}}, "formation_energy_from_the_elements_in_mid_gap": {"VASP_eV": 8.43, "dft_eV": 8.29, "difference_as_percent": -1.6}, "search_by_charge": {"+1": "It found no state more than 0.05 eV lower.", "0": "It found no state more than 0.05 eV lower.", "−2": "It found no state more than 0.05 eV lower."}}}, "HSE06": {"method": {"name": "HSE06 supercell at one k-point, with the atoms relaxed from where r²SCAN left them after a search in PBEsol, and also from where the other hybrid did, and from the structures that were supplied afterwards, and corrected for its size, with r²SCAN's changes of energy in a larger supercell of 144 atoms", "program": "Our DFT code, after the semilocal runs in VASP 6.6.1, with our own scripts for the search, the relaxations and the size correction", "known_error": "As it's run here, against 18 measured levels of s and p elements on a site (13 in Si or Ge), this method was 0.08 eV off on average, or 9% of the gap (36% at worst), and mostly too high, where guessing mid-gap is 32% off. That passed our mark. The tests of the method as it's run here weren't blind: the calculation, and our rules for which values count, were refined after results on those cases had been seen, though nothing was fitted to them."}, "values": {"host_band_gap_eV": 5.29, "stable_charges": null, "transition_levels": [{"charges": "+2/+1", "above_valence_band_eV": null, "below_conduction_band_eV": null}, {"charges": "+1/0", "above_valence_band_eV": null, "below_conduction_band_eV": null}, {"charges": "0/-2", "above_valence_band_eV": 1.38, "below_conduction_band_eV": 3.9}]}}, "DD-RSH-CAM": {"method": {"name": "DD-RSH-CAM supercell at one k-point, with the atoms relaxed from where r²SCAN left them after a search in PBEsol, and also from where the other hybrid did, and from the structures that were supplied afterwards, and corrected for its size, with r²SCAN's changes of energy in a larger supercell of 144 atoms", "program": "Our DFT code, after the semilocal runs in VASP 6.6.1, with our own scripts for the search, the relaxations and the size correction", "known_error": "As it's run here, against 16 measured levels of s and p elements on a site (13 in Si or Ge), this method was 0.10 eV off on average, or 10% of the gap (42% at worst), and mostly too high, where guessing mid-gap is 31% off. That passed our mark. It gave no value for 2 more. The tests of the method as it's run here weren't blind: the calculation, and our rules for which values count, were refined after results on those cases had been seen, though nothing was fitted to them."}, "values": {"host_band_gap_eV": 6.33, "stable_charges": null, "transition_levels": [{"charges": "+2/0", "above_valence_band_eV": null, "below_conduction_band_eV": null}, {"charges": "0/-2", "above_valence_band_eV": 2.07, "below_conduction_band_eV": 4.26}]}}}, "agreement": "This defect has no settled list of stable charges in HSE06 or DD-RSH-CAM, so the functionals aren't compared on those, or on whether it has donor or acceptor levels. The one level that can be compared is (0/−2): r²SCAN, HSE06 and DD-RSH-CAM put it 24%, 26% and 33% of the way up their gaps, and differ by 9% of the gap. Levels that aren't settled in HSE06 and DD-RSH-CAM are left out of this comparison, and may differ more. These results aren't independent: they share the structures that were supplied, the hybrids otherwise start from r²SCAN's structures and spins, or from each other's, and try no other charge, and r²SCAN takes HSE06's band edges.", "formation_energy_from_the_elements_in_mid_gap": {"about": "The guest comes from its element at 0 K, and any atom that it replaces returns to its own, so no compound limits their chemical potentials. The Fermi level is in the middle of HSE06's gap, and each method has its own lowest charge there. The elements have r²SCAN's structures and magnetic orders in each method, but for weak moments and moves worth under 0.05 eV, and any change that r²SCAN found in a larger supercell is added in each. Unless it's noted otherwise, the r²SCAN and rev-vdW-DF2 values are VASP's, shifted by our DFT code's difference from it on single points in r²SCAN. The HSE06 value comes from the same code and supercells as its levels, with no dispersion forces. The rev-vdW-DF2 value comes from single points in VASP on r²SCAN's structures and spins, at each charge within 0.5 eV of the lowest in r²SCAN. HSE06's and rev-vdW-DF2's formation energies haven't been checked against measurements. HSE06's value rests on elemental Zr, and a hybrid is poorly suited to a metal with partly filled d bands.", "r²SCAN": {"program": "VASP, shifted towards our DFT code", "charge": -2, "energy_eV": 8.29}, "HSE06": {"program": "our DFT code", "charge": -2, "energy_eV": 8.44, "by_charge_with_fermi_level_at_valence_band_top_eV": {"0": 10.96, "−2": 13.72}}, "rev-vdW-DF2": {"program": "VASP, shifted towards our DFT code", "charge": -2, "energy_eV": 7.97}, "agreement": {"on_the_sign": "they agree", "spread_eV": 0.47, "spread_as_percent_of_the_mean_size": 6}}, "explaining_quantities": {"about": "These are for the first supercell, and the charges that came out stable, except those whose energy is only an estimate. Each functional relaxes from the last one's structure, and stops once it's predicted to gain under 8 meV more (16 in r²SCAN, after its first step), so distances may be a few hundredths of an Å off its own minimum, or still the last one's. One k-point can split bonds that should be equal, by as much as 6% for a soft centre in a narrow gap, and so a splitting of that size doesn't show a real distortion. A guest's move off its site may be false too. Orbitals are Kohn–Sham ones at the supercell's one k-point, which misses the band edges, and count from that functional's own valence-band top with no correction for the cell's charge, so they aren't transition levels. The nearest atoms needn't all be bonded.", "host_band_edges_on_r²SCAN's_structure_with_the_mean_potentials_aligned": {"r²SCAN": {"valence_band_top_eV": 0.0, "conduction_band_bottom_eV": 4.15}, "HSE06": {"valence_band_top_eV": -0.7, "conduction_band_bottom_eV": 4.51}}, "host_static_permittivity_in_r²SCAN_principal_values": [16.5, 21.0, 22.8], "r²SCAN": {"moments_and_shares": "within VASP's atomic spheres", "nearest_atoms_of_the_replaced_atom_Å": {"O": [2.06, 2.07, 2.15, 2.16, 2.17, 2.26, 2.26]}, "by_charge": {"+1": {"is_settled": false, "nearest_atoms_Å": {"O": [2.21, 2.22, 2.25, 2.26, 2.27, 2.33, 2.5]}, "guest_off_its_site_Å": 0.26, "largest_move_of_a_host_atom_Å": 1.58, "the_cell's_moment_μB": 1, "moment_on_the_guest_μB": 0.01, "highest_filled_orbital": {"eV": -0.06, "percent_on_the_guest": 1}, "lowest_empty_orbital": {"eV": 0.95, "percent_on_the_guest": 2}}, "0": {"nearest_atoms_Å": {"O": [2.15, 2.18, 2.21, 2.31, 2.33, 2.44, 3.08]}, "guest_off_its_site_Å": 0.11, "largest_move_of_a_host_atom_Å": 0.96, "the_cell's_moment_μB": 0, "highest_filled_orbital": {"eV": 0.04, "percent_on_the_guest": 8}, "lowest_empty_orbital": {"eV": 3.88, "percent_on_the_guest": 2}}, "-2": {"no_atom_moved_in_this_functional": true, "nearest_atoms_Å": {"O": [2.18, 2.2, 2.25, 2.36, 2.37, 2.37, 2.45]}, "guest_off_its_site_Å": 0.06, "largest_move_of_a_host_atom_Å": 0.17, "the_cell's_moment_μB": 0, "highest_filled_orbital": {"eV": 0.14, "percent_on_the_guest": 10}, "lowest_empty_orbital": {"eV": 4.36, "percent_on_the_guest": 0}}}}, "HSE06": {"moments_and_shares": "Hirshfeld's and Voronoi's, in our DFT code", "nearest_atoms_of_the_replaced_atom_Å": {"O": [2.06, 2.06, 2.15, 2.15, 2.17, 2.26, 2.27]}, "by_charge": {"+2": {"is_settled": false, "nearest_atoms_Å": {"O": [2.13, 2.16, 2.28, 2.3, 2.33, 2.45, 2.69]}, "guest_off_its_site_Å": 0.26, "largest_move_of_a_host_atom_Å": 1.16, "the_cell's_moment_μB": 0, "highest_filled_orbital": {"eV": -0.1, "percent_on_the_guest": 0}, "lowest_empty_orbital": {"eV": 1.95, "percent_on_the_guest": 0}}, "+1": {"is_settled": false, "nearest_atoms_Å": {"O": [2.21, 2.22, 2.23, 2.24, 2.28, 2.38, 2.52]}, "guest_off_its_site_Å": 0.32, "largest_move_of_a_host_atom_Å": 1.61, "the_cell's_moment_μB": 1, "moment_on_the_guest_μB": 0.01, "highest_filled_orbital": {"eV": -0.08, "percent_on_the_guest": 1}, "lowest_empty_orbital": {"eV": 2.66, "percent_on_the_guest": 2}}, "0": {"is_settled": false, "nearest_atoms_Å": {"O": [2.15, 2.18, 2.21, 2.31, 2.36, 2.44, 3.1]}, "guest_off_its_site_Å": 0.12, "largest_move_of_a_host_atom_Å": 0.96, "the_cell's_moment_μB": 0, "highest_filled_orbital": {"eV": 0.01, "percent_on_the_guest": 4}, "lowest_empty_orbital": {"eV": 5.34, "percent_on_the_guest": 2}}, "-2": {"is_settled": false, "nearest_atoms_Å": {"O": [2.18, 2.2, 2.26, 2.35, 2.37, 2.38, 2.46]}, "guest_off_its_site_Å": 0.07, "largest_move_of_a_host_atom_Å": 0.17, "the_cell's_moment_μB": 0, "highest_filled_orbital": {"eV": 0.07, "percent_on_the_guest": 6}, "lowest_empty_orbital": {"eV": 5.49, "percent_on_the_guest": 0}}}}, "DD-RSH-CAM": {"moments_and_shares": "Hirshfeld's and Voronoi's, in our DFT code", "nearest_atoms_of_the_replaced_atom_Å": {"O": [2.05, 2.07, 2.14, 2.14, 2.16, 2.27, 2.29]}, "by_charge": {"+2": {"is_settled": false, "nearest_atoms_Å": {"O": [2.15, 2.16, 2.27, 2.31, 2.33, 2.39, 2.68]}, "guest_off_its_site_Å": 0.31, "largest_move_of_a_host_atom_Å": 1.17, "the_cell's_moment_μB": 0, "highest_filled_orbital": {"eV": -0.09, "percent_on_the_guest": 0}, "lowest_empty_orbital": {"eV": 3.48, "percent_on_the_guest": 0}}, "0": {"is_settled": false, "nearest_atoms_Å": {"O": [2.16, 2.18, 2.21, 2.31, 2.38, 2.44, 3.1]}, "guest_off_its_site_Å": 0.13, "largest_move_of_a_host_atom_Å": 0.97, "the_cell's_moment_μB": 0, "highest_filled_orbital": {"eV": 0.0, "percent_on_the_guest": 0}, "lowest_empty_orbital": {"eV": 6.46, "percent_on_the_guest": 2}}, "-2": {"is_settled": false, "nearest_atoms_Å": {"O": [2.18, 2.2, 2.26, 2.34, 2.35, 2.41, 2.46]}, "guest_off_its_site_Å": 0.07, "largest_move_of_a_host_atom_Å": 0.17, "the_cell's_moment_μB": 0, "highest_filled_orbital": {"eV": 0.02, "percent_on_the_guest": 3}, "lowest_empty_orbital": {"eV": 6.53, "percent_on_the_guest": 0}}}}}, "structure": {"host": {"relaxed_in": "r²SCAN", "relaxed_by": "our DFT code", "cell": {"a": 5.153, "b": 5.225, "c": 5.33, "beta": 99.41}, "sites": [["Zr", "4e", 0.2239, 0.0421, 0.2903], ["O", "4e", 0.0504, 0.7427, 0.5221], ["O", "4e", 0.4311, 0.167, 0.6554]], "starting_structure": "a measured one from the Crystallography Open Database"}, "defect_in_r²SCAN": {"supercell_vectors_Å": [[6.014, -5.225, -5.27], [6.014, 5.225, -5.27], [3.43, 0.0, 10.51]], "the_16_nearest_atoms_from_the_guest_by_charge_Å": {"+1, not settled": [["O", -0.48, -1.51, -1.55], ["O", 1.1, 0.88, 1.72], ["O", -0.99, -1.61, 1.22], ["O", -1.56, 1.24, 1.05], ["O", -0.8, 1.2, -1.75], ["O", 2.21, -0.72, -0.11], ["O", 2.25, 0.27, -1.05], ["Zr", -2.0, -2.57, -0.48], ["Zr", -2.5, -0.41, 2.16], ["Zr", -2.0, 2.67, -0.45], ["Zr", -0.21, 2.24, 2.51], ["O", -3.25, -1.09, 0.28], ["Zr", -1.53, -0.38, -3.11], ["Zr", 2.73, -0.26, 2.17], ["O", 1.54, -1.83, 2.73], ["Zr", 0.58, 2.3, -2.84]], "0": [["O", 1.85, -0.98, 0.51], ["O", 1.16, 1.74, -0.62], ["O", -0.73, -1.48, -1.47], ["O", -1.53, 1.28, 1.16], ["O", -1.14, -1.54, 1.33], ["O", -1.23, 1.22, -1.71], ["O", 0.67, 0.68, 2.93], ["Zr", -2.21, -2.49, -0.36], ["Zr", 0.44, 2.26, -2.54], ["Zr", -2.18, 2.67, -0.38], ["Zr", -2.62, -0.34, 2.28], ["Zr", 2.59, -0.42, 2.33], ["Zr", -1.78, -0.34, -3.02], ["O", -3.41, -1.01, 0.39], ["O", 2.16, -1.83, -2.22], ["Zr", -0.56, 2.4, 2.67]], "-2": [["O", 1.87, -1.07, 0.34], ["O", 1.18, 1.7, -0.74], ["O", -0.74, -1.51, -1.5], ["O", 0.79, 0.74, 2.1], ["O", -1.2, -1.6, 1.27], ["O", -1.7, 1.24, 1.09], ["O", -1.25, 1.19, -1.74], ["Zr", 2.46, -0.38, 2.21], ["Zr", -2.24, -2.54, -0.42], ["Zr", 0.43, 2.22, -2.6], ["Zr", -2.2, 2.63, -0.4], ["Zr", -0.44, 2.21, 2.64], ["Zr", -2.66, -0.37, 2.21], ["Zr", -1.81, -0.37, -3.04], ["O", -3.45, -1.02, 0.28], ["O", 2.16, -1.92, -2.35]]}}}, "notes": {"on all the methods": ["Charges from +2 to −4 were calculated, in a supercell of 72 atoms whose images lie 9.6 Å apart. There, at one mean-value k-point, away from Γ, VASP relaxed 110 defect structures with PBEsol, and then, with r²SCAN, the best at each charge that the defect held. A relaxation stops, often at its first step in the second functional, once it is predicted to gain under 4 meV more in the first or 8 meV in the second (16 after its first step), and that gain is counted. One that runs out of steps may have up to 50 meV left. The size correction (after Kumagai and Oba) uses a static permittivity of 17 to 23 by axis. Of the structures in PBEsol, 32 began from random distortions, at charges of +1, 0, −1 and −2, and 13 of these came to no usable end. Where PBEsol left other forms near the best there, the lowest few were relaxed in r²SCAN too. That stage found no clearly lower state that is counted. After all that, one more structure was supplied, since other runs of ours suggested a lower state or a further stable charge. At 0 there was one from a separate search of ours for the same defect, in r²SCAN and HSE06, whose moves of the atoms were copied from a wider supercell. That one was relaxed in r²SCAN in the first supercell and, if it was sound there, in the larger one, which decides. That lowered r²SCAN's own state by 0.13 eV at 0. No such find was supplied at other charges, whose changes in the larger supercell stay as they were.", "Only the nearest neighbours are listed, so longer bonds may be left out.", "Every value leaves out spin–orbit coupling, which in r²SCAN hardly changes the host's gap.", "The host was relaxed with its symmetry kept. On a coarser k-mesh that both codes took, VASP's gap with the supercell's PAW files differs from our DFT code's in HSE06 by +0.003 eV (+0.1%), and in DD-RSH-CAM by +0.014 eV (+0.2%).", "DD-RSH-CAM's share of exact exchange comes from the electronic permittivity in r²SCAN, and wasn't made self-consistent. Fitted to the screening in the random-phase approximation on r²SCAN's bands, its inverse range is 1.47 Å⁻¹.", "The search can still miss a lower structure. In 91 settled defects of a random sample, twelve further random starting structures at each charge that they held lowered the least energy at some Fermi level by over 0.1 eV in 11, in r²SCAN's first supercell. The median of those falls was 0.4 eV (17% of the gap), and the largest 1.9 eV. Counting unstable charges too, 27 of 424 states fell by over 0.1 eV. This record's values include no such further random structures.", "To scale any error here, 0.1 eV is 1.9% of this crystal's gap in HSE06. The tests and other runs of ours that the methods' notes cite mostly used earlier builds of the programs."], "on r²SCAN": ["Aligned by the mean electrostatic potential, HSE06's valence-band top lies 0.70 eV below r²SCAN's, and its conduction-band bottom 0.36 eV above r²SCAN's, whose gap is 4.15 eV with the supercell's settings. Unless it is said below, a deep level stays put while those edges move, so its depth changes by that edge's shift.", "With r²SCAN, VASP also relaxed the states that are stable or nearly so in a larger supercell, of 144 atoms whose images lie 12.5 Å apart, and corrected them likewise. That changed their energies by +0.09 eV at +1, +0.04 eV at 0, −0.03 eV at −1, −0.01 eV at −1 with the hole trapped and +0.02 eV at −2. The results include those changes, while the structures and the relaxation that follows a capture are the first cell's. Any other charge takes the change of the nearest one that was repeated without a trapped carrier. Counting from the valence-band top, the first cell alone gave (+1/0) at 0.70 eV; (0/−2) at 1.25 eV. Not all of that is settled.", "The level (0/−2) takes more than one electron at once, but there the charge −1 lies 0.06 eV higher with its hole self-trapped (and its self-interaction taken out), so near that a negative U isn't shown.", "At a charge of −2, it has 7 O at 2.18 to 2.45 Å, where Zr had 7 O at 2.05 to 2.27 Å. At a charge of 0, it has 6 O at 2.15 to 2.44 Å, where Zr had 7 O at 2.05 to 2.27 Å (of which 1 O is now 3.08 Å away), and one O atom has moved 1.0 Å away from the defect's site, and two O have formed a bond of 1.47 Å. At a charge of +1, with one unpaired electron and 79% of the atoms' spin on two O, it has 7 O at 2.21 to 2.50 Å, where Zr had 7 O at 2.05 to 2.27 Å, and lies 0.3 Å off the site, and one O atom has moved 1.6 Å off its site, and two O have formed a bond of 1.36 Å.", "At a charge of +2 it or the atoms near it can rearrange, but the best such structure that was found misses being stable by 0.75 eV where it comes nearest: it has 6 O at 2.14 to 2.35 Å, where Zr had 7 O at 2.05 to 2.27 Å (of which 1 O is now 2.63 Å away), and one O atom has moved 1.1 Å off its site, and two O have formed a bond of 1.39 Å.", "The following capture's numbers are only for information, and aren't settled, since one of its two states is never stable. At a charge of −1 the defect can capture an electron from the conduction-band bottom, which frees 4.02 eV. The atoms then move, by 2.1 amu^½ Å in mass-weighted distance, and give 1.01 eV to phonons, so the emission peaks at 3.02 eV. Of that relaxation, 0.28 eV is the correction for the cell's size, mostly for the ions' polarisation beyond it. The motion and its forces are only those within the cell. By the forces that set off that motion, the phonons' mean energy is 53 meV, and so the Huang–Rhys factor is 19. That makes the band 0.54 eV wide at half its height in the cold, and 0.62 eV at 300 K. The two states' parabolas cross 2.3 eV up, which is the classical barrier to capture without light. Any error in HSE06's gap passes into these energies. This capture is at the level (−1/−2), 1.19 eV above the valence-band top and 4.02 eV below the conduction-band bottom. That isn't among the levels above, since the state at a charge of −1 misses being stable by 0.06 eV where it comes nearest. In that state the hole traps itself. 57% of its orbital is on one O, with 16% on another O nearby. The first O's 2 bonds to Zr, of 1.99 to 2.02 Å, lengthen by 0.10 Å, and its bond to Cd, of 2.36 Å, lengthens by 0.09 Å. The O moves 0.22 Å out of the plane of those three.", "At a charge of +1, but for the move of the valence-band top to HSE06's, holes are bound hardly more deeply than in the perfect crystal, if at all, and may lie on the host. So that charge isn't counted. Whether a charge more positive than 0 is stable isn't known, since that turns on an energy that this method can't give.", "These numbers aren't settled, and are only for information. With the Fermi level at the valence-band top, the formation energy came out at 3.48 eV at a charge of +2 and 2.73 eV at +1. Counted from the valence-band top, the runs put the level (+1/0) at 0.65 eV.", "With the Fermi level at the valence-band top, the formation energy is 4.68 eV at a charge of −1. By these runs that charge is never stable.", "O₂ is taken as no richer than at 1000 K and 1 bar, and all else is at 0 K. With the Fermi level less than 2.27 eV below the conduction-band bottom its energy is below zero, so it would form until it had pushed the Fermi level back.", "HSE06 often makes so wide a gap too narrow, by a few tenths of an eV or, in the widest, by over 2 eV, so levels may lie further from one edge or both than is given, and one just inside the true gap may be missed. The edges' error also passes into the formation energies of charged states, and of those with a shallow or localised carrier.", "The chemical potentials rest on energies at 0 K in r²SCAN, by our DFT code, of the elements, the host and any competing phases, each relaxed within its symmetry and searched for lower magnetic states in small cells. Those phases were picked from lists of known and predicted crystals by earlier calculations and learned potentials' estimates, so one may have been missed. Unmeasured cells that seem to be only the host with a little of the guest weren't counted.", "Between the charges +1 and 0 this Cd's Bader charge changes by only 0.01 e, so the carriers that make that difference probably lie mostly on the host's atoms.", "Between the charges 0 and −2 this Cd's Bader charge changes by only 0.01 e, so the carriers that make that difference probably lie mostly on the host's atoms.", "This Cd has no valence electron left to give once the defect's charge is −2, so at 0 the further holes are on the host's atoms."], "on HSE06": ["Our DFT code then relaxed the perfect cell and eight of the defect's structures in HSE06, on the same lattice. The perfect cell's atoms moved by up to 0.01 Å, which gained 0.04 eV, and the defect's structures were given the same moves beforehand. The valence-band top and the gap of 5.29 eV are HSE06's by our DFT code for the crystal's own cell, whose atoms were relaxed likewise, but on a k-mesh and with its symmetry kept. That widened the gap by 0.08 eV.", "The study in r²SCAN has these doubts. At a charge of +1, but for the move of the valence-band top to HSE06's, holes are bound hardly more deeply than in the perfect crystal, if at all, and may lie on the host. So that charge isn't counted. Whether a charge more positive than 0 is stable isn't known, since that turns on an energy that this method can't give. The hybrid started only from what was supplied, and from that study's structures and what those became in the other hybrid, so a level beside a charge of +1 isn't settled here either.", "At each structure's end our DFT code searched for a lower electronic state, with the net spin free. The atoms were held in that search, so it can miss a state that is lower only once they have moved. At a charge of +2 the state that counts is that search's, with opposed moments and no net spin, and lies 0.26 eV below the state with no net spin from which the search began, which is part of its gain on relaxing.", "At a charge of +2 the defect was also relaxed from the structure and spin that it has in DD-RSH-CAM, which gave no clearly lower state that it holds tightly. Last, this hybrid relaxed the defect straight from each supplied structure. At 0 that gave the state that counts, whose gain on relaxing is from there.", "With r²SCAN, VASP also relaxed the states that are stable or nearly so in a larger supercell, of 144 atoms whose images lie 12.5 Å apart, and corrected them likewise. That changed their energies by +0.09 eV at +1, +0.04 eV at 0, −0.01 eV at −1 and +0.02 eV at −2. HSE06 wasn't run in that cell, and its energies at those charges are given the same changes. Any other charge takes the change of the nearest one that was repeated without a trapped carrier. Where its own hole is spread and not trapped, that state takes the change of the one without it.", "As the Fermi level rises through the gap, the defect's charge seems to go from +2 to +1, then 0, then −2. (+2/+1) isn't settled, and came out 0.57 eV above the valence-band top and 4.72 eV below the conduction-band bottom. (+1/0) isn't settled, and came out 0.67 eV above the valence-band top and 4.62 eV below the conduction-band bottom. (0/−2) lies 1.38 eV above the valence-band top and 3.90 eV below the conduction-band bottom. It takes more than one electron at once (negative U), and there the charge −1 lies 0.33 eV higher.", "Counting from the valence-band top, the study from r²SCAN's energies, in HSE06's gap of 5.21 eV on r²SCAN's structure, has (+1/0) at 0.65 eV; (0/−2) at 1.24 eV. Not all of that study's levels are settled.", "At a charge of −2, it has 7 O at 2.18 to 2.46 Å, where Zr had 7 O at 2.05 to 2.27 Å. At a charge of 0, it has 6 O at 2.15 to 2.44 Å, where Zr had 7 O at 2.05 to 2.27 Å (of which 1 O is now 3.10 Å away), and one O atom has moved 1.0 Å away from the defect's site, and two O have formed a bond of 1.44 Å. At a charge of +1, with one unpaired electron and 87% of the atoms' spin on two O, it has 7 O at 2.21 to 2.52 Å, where Zr had 7 O at 2.05 to 2.27 Å, and lies 0.3 Å off the site, and one O atom has moved 1.6 Å off its site, and two O have formed a bond of 1.30 Å. At a charge of +2, it has 6 O at 2.13 to 2.45 Å, where Zr had 7 O at 2.05 to 2.27 Å (of which 1 O is now 2.69 Å away), and lies 0.3 Å off the site, and 2 O atoms have moved 0.9 to 1.2 Å off their sites, and two O have formed a bond of 1.31 Å.", "The defect's own relaxation in HSE06 gained 0.73 eV at +2, 0.14 eV at +1, 0.29 eV at 0, 0.27 eV at −1 and 0.01 eV at −2.", "The following capture's numbers are only for information, and aren't settled, since one of its two states isn't counted as stable. At a charge of 0 the defect can capture an electron from the conduction-band bottom, which frees 3.57 eV. Its luminescence isn't settled, since with the atoms held the charge of −1 didn't stay on the defect, so these numbers are only for information. The atoms then move, by 4.0 amu^½ Å in mass-weighted distance, and give 3.70 eV to phonons, which is more than that, so it gives off no light. Of that relaxation, 0.19 eV is the correction for the cell's size, mostly for the ions' polarisation beyond it. The motion and its forces are only those within the cell. By the forces that set off that motion, the phonons' mean energy is 42 meV, and so the Huang–Rhys factor is 88. The two states' parabolas cross 0.00 eV up, which is the classical barrier to capture without light. Any error in HSE06's gap passes into these energies. This capture is at the level (0/−1), 1.72 eV above the valence-band top and 3.57 eV below the conduction-band bottom. That isn't among the levels above, since the state at a charge of −1 misses being stable by 0.33 eV where it comes nearest. In that state, with one unpaired electron and 67% of the atoms' spin on one O, it has 7 O at 2.16 to 2.47 Å, where Zr had 7 O at 2.05 to 2.27 Å.", "HSE06 often makes so wide a gap too narrow, by a few tenths of an eV or, in the widest, by over 2 eV, so levels may lie further from one edge or both than is given, and one just inside the true gap may be missed.", "The search can miss holes that are trapped on separate anions, and the hybrid was given a further start for them only where its notes say so, on one choice of atoms. So a state with several holes may lie lower than any here, by some tenths of an eV or more, which would move or add levels on the valence band's side.", "This Cd has no valence electron left to give once the defect's charge is −2, so at 0 and +2 the further holes are on the host's atoms."], "on DD-RSH-CAM": ["Our DFT code then relaxed the perfect cell and eight of the defect's structures in DD-RSH-CAM, on the same lattice. The perfect cell's atoms moved by up to 0.06 Å, which gained 0.17 eV, and the defect's structures were given the same moves beforehand. The valence-band top and the gap of 6.33 eV are DD-RSH-CAM's by our DFT code for the crystal's own cell, whose atoms were relaxed likewise, but on a k-mesh and with its symmetry kept. That widened the gap by 0.17 eV. DD-RSH-CAM's share of exact exchange falls from 100% at short range to 21% at long range, which is the inverse of the crystal's electronic permittivity, and is half way between at 0.3 Å. Where a band edge is made of d levels whose shell isn't full, DD-RSH-CAM's gap can be far too wide: by 1 to 3 eV in the monoxides from MnO to NiO (Liu et al., 2020, J. Phys.: Condens. Matter 32, 015502). In our tests it is 0.7 eV too wide in TiO₂, whose shell is empty, and in LiCoO₂, whose cobalt has no moment, it is 6.5 eV where HSE06 gives 4.2.", "The study in r²SCAN has these doubts. At a charge of +1, but for the move of the valence-band top to HSE06's, holes are bound hardly more deeply than in the perfect crystal, if at all, and may lie on the host. So that charge isn't counted. Whether a charge more positive than 0 is stable isn't known, since that turns on an energy that this method can't give. The hybrid started only from what was supplied, and from that study's structures and what those became in the other hybrid, so a level beside a charge of +1 isn't settled here either.", "At each structure's end our DFT code searched for a lower electronic state, with the net spin free. The atoms were held in that search, so it can miss a state that is lower only once they have moved. For the states that count it found none more than 0.03 eV lower.", "At a charge of +2 the defect was also relaxed from the structure and spin that it has in HSE06, which gave the state that counts, whose gain on relaxing is from there. Last, this hybrid relaxed the defect straight from each supplied structure. At 0 that gave the state that counts, whose gain on relaxing is from there.", "With r²SCAN, VASP also relaxed the states that are stable or nearly so in a larger supercell, of 144 atoms whose images lie 12.5 Å apart, and corrected them likewise. That changed their energies by +0.09 eV at +1, +0.04 eV at 0, −0.01 eV at −1 and +0.02 eV at −2. DD-RSH-CAM wasn't run in that cell, and its energies at those charges are given the same changes. Any other charge takes the change of the nearest one that was repeated without a trapped carrier. Where its own hole is spread and not trapped, that state takes the change of the one without it.", "As the Fermi level rises through the gap, the defect's charge seems to go from +2 to 0, then −2. (+2/0) isn't settled, and came out 1.41 eV above the valence-band top and 4.92 eV below the conduction-band bottom. It takes more than one electron at once, but there the charge +1 lies 0.02 eV higher, so near that a negative U isn't shown. (0/−2) lies 2.07 eV above the valence-band top and 4.26 eV below the conduction-band bottom. It takes more than one electron at once (negative U), and there the charge −1 lies 0.21 eV higher.", "Counting from the valence-band top, the study from r²SCAN's energies, in HSE06's gap of 5.2 eV, has (+1/0) at 0.65 eV; (0/−2) at 1.24 eV. That puts (+1/0) 4.55 eV and (0/−2) 3.97 eV below HSE06's conduction-band bottom. Not all of that study's levels are settled.", "At a charge of −2, it has 7 O at 2.18 to 2.46 Å, where Zr had 7 O at 2.05 to 2.30 Å. At a charge of 0, it has 6 O at 2.16 to 2.44 Å, where Zr had 7 O at 2.05 to 2.30 Å (of which 1 O is now 3.10 Å away), and one O atom has moved 1.0 Å away from the defect's site, and two O have formed a bond of 1.43 Å. At a charge of +2, it has 6 O at 2.15 to 2.39 Å, where Zr had 7 O at 2.05 to 2.30 Å (of which 1 O is now 2.68 Å away), and lies 0.3 Å off the site, and one O atom has moved 1.2 Å off its site, and two O have formed a bond of 1.29 Å.", "The defect's own relaxation in DD-RSH-CAM gained 0.08 eV at +2, 0.44 eV at +1, 0.34 eV at 0, 0.08 eV at −1 and 0.01 eV at −2.", "The following capture's numbers are only for information, and aren't settled, since one of its two states isn't counted as stable. At a charge of 0 the defect can capture an electron from the conduction-band bottom, which frees 4.06 eV. Its luminescence isn't settled, since with the atoms held the charge of −1 didn't stay on the defect, so these numbers are only for information. The atoms then move, by 4.1 amu^½ Å in mass-weighted distance, and give 3.97 eV to phonons, so the emission peaks at 0.08 eV. Of that relaxation, 0.19 eV is the correction for the cell's size, mostly for the ions' polarisation beyond it. The motion and its forces are only those within the cell. By the forces that set off that motion, the phonons' mean energy is 30 meV, and so the Huang–Rhys factor is 131. That makes the band 0.82 eV wide at half its height in the cold, and 1.13 eV at 300 K. The two states' parabolas cross 0.00 eV up, which is the classical barrier to capture without light. Any error in DD-RSH-CAM's gap passes into these energies. This capture is at the level (0/−1), 2.27 eV above the valence-band top and 4.06 eV below the conduction-band bottom. That isn't among the levels above, since the state at a charge of −1 misses being stable by 0.21 eV where it comes nearest. In that state, with one unpaired electron and 76% of the atoms' spin on one O, it has 7 O at 2.17 to 2.50 Å, where Zr had 7 O at 2.05 to 2.30 Å.", "The search can miss holes that are trapped on separate anions, and the hybrid was given a further start for them only where its notes say so, on one choice of atoms. So a state with several holes may lie lower than any here, by some tenths of an eV or more, which would move or add levels on the valence band's side.", "This Cd has no valence electron left to give once the defect's charge is −2, so at 0 and +2 the further holes are on the host's atoms."]}, "run_times": ["HSE06 single point, with a search for lower states, in our DFT code, 2 runs (72 atoms): 295 to 545 s each on 8 vCPUs (AMD EPYC).", "HSE06 relaxation, with a search for lower states, in our DFT code, 2 runs (72 atoms): 188 to 670 s each on 8 vCPUs (AMD EPYC).", "HSE06 band edges of the host in our DFT code (12 atoms): 12 s on 16 vCPUs (AMD EPYC).", "HSE06 relaxation of the host's own cell in our DFT code (12 atoms): 41 s on 8 vCPUs (AMD EPYC).", "HSE06 band edges of the host in our DFT code (12 atoms): 31 s on 8 vCPUs (Intel Xeon).", "HSE06 relaxation, with a search for lower states, in our DFT code, 7 runs (72 atoms): 15 to 59 s each on one H200.", "DD-RSH-CAM single point, with a search for lower states, in our DFT code, 2 runs (72 atoms): 439 to 2,275 s each on 8 vCPUs (AMD EPYC, Intel Xeon).", "DD-RSH-CAM relaxation, with a search for lower states, in our DFT code, 2 runs (72 atoms): 479 to 1,861 s each on 8 vCPUs (AMD EPYC, Intel Xeon).", "DD-RSH-CAM band edges of the host in our DFT code (12 atoms): 20 s on 16 vCPUs (AMD EPYC).", "DD-RSH-CAM relaxation of the host's own cell in our DFT code (12 atoms): 230 s on 8 vCPUs (Intel Xeon).", "DD-RSH-CAM band edges of the host in our DFT code (12 atoms): 51 s on 8 vCPUs (AMD EPYC).", "DD-RSH-CAM relaxation, with a search for lower states, in our DFT code, 7 runs (72 atoms): 23 to 68 s each on one H200.", "HSE06 single point of a reference in our DFT code, 2 runs (2 atoms): 36 to 41 s each on 8 vCPUs (AMD EPYC).", "r²SCAN single point, with a search for lower states, in our DFT code, 4 runs (72 atoms): 36 to 102 s each on 8 vCPUs (AMD EPYC, Intel Xeon).", "r²SCAN single point of a reference in our DFT code, 2 runs (2 atoms): 3 to 8 s each on 8 vCPUs (AMD EPYC).", "G₀W₀ of the host in our DFT code (12 atoms): 22 s on 16 vCPUs (AMD EPYC).", "G₀W₀ of a doped supercell in our DFT code (72 atoms): 78 s on 16 vCPUs (AMD EPYC)."]}